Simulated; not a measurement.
{"formula": "Mg2MoRh5B2", "space_group": "P4/mbm", "property": "plasma frequency and Fermi velocity", "method": {"name": "r²SCAN", "program": "The DFT code and BoltzTraP2 26.3.1", "known_error": "In our tests on 28 metals, its plasma frequencies missed the measured ones by 13% in the median and were mostly too high, most of all in the magnets Fe and FeSn, at 1.7 and 2.6 times the measured."}, "notes": ["BoltzTraP2 interpolated the bands from 220 irreducible k-points. The sums over the Fermi surface are at 300 K, without spin–orbit coupling. The plasma frequency is Drude's, unscreened. All electrons are taken to have one mean free path λ, which isn't calculated. Correlations that make electrons heavier are left out."], "structure": {"cell": {"a": 9.54, "c": 2.884}, "sites": [["Mg", "4g", 0.1776, 0.6776, 0], ["Mo", "2a", 0, 0, 0], ["Rh", "2c", 0, 0.5, 0.5], ["Rh", "8j", 0.0712, 0.2211, 0.5], ["B", "4g", 0.3787, 0.8787, 0]], "relaxed_in": "r²SCAN", "starting_structure": "a calculated one from the Alexandria database"}, "values": {"plasma_frequency_eV": 3.61, "rms_fermi_velocity_1e5_m_per_s": 4.37, "resistivity_times_mean_free_path_1e-16_ohm_m2": 18.0, "lowest_plasma_frequency_eV": 2.81, "highest_plasma_frequency_eV": 4.82, "resistivity_times_mean_free_path_along_best_axis_1e-16_ohm_m2": 9.85, "resistivity_times_mean_free_path_along_worst_axis_1e-16_ohm_m2": 30.8}, "ground_state": {"method": "r²SCAN", "program": "dft", "energy_above_hull_meV_per_atom": 51, "magnetic_order": "none"}, "notes_on_the_results": {"notes": ["The plasma frequency is 2.81 eV in the ab plane and 4.82 along c, with a root mean square of 3.61. On their own k-mesh, these sums have 0.34 states per eV and atom at the Fermi level.", "The resistivity times λ is 30.8 × 10⁻¹⁶ Ω m² in the ab plane and 9.85 along c, with a harmonic mean of 18.0."]}, "run_times": {"this_property": ["r²SCAN single point with band energies, 5 runs (20 atoms, 162 k-points): from 28 s (bands at 45 k-points) to 73 s (bands at 320 k-points) on 16 vCPUs (Intel Xeon), summing to 3.5 min.", "BoltzTraP2, band interpolation and Boltzmann transport, 3 runs (20 atoms, 12 bands): from 6 s (45 irreducible k-points) to 6 s (220 irreducible k-points) on 4 vCPUs (AMD EPYC), summing to 18 s.", "Together these used 58 vCPU-minutes."]}}